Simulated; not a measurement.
{"formula": "Pb15TiO17", "space_group": "Pmm2", "property": "infrared spectrum", "method": {"name": "r²SCAN+rVV10, from the harmonic vibrations at Γ and the Born charges, with the response to a field in r²SCAN", "program": "dft", "known_error": "In our tests of r²SCAN on 200 measured infrared and Raman lines of 41 crystals, half of the frequencies were within 1.6% and nine in ten within 7%, soft ones worst, but no intensity was compared with a measurement."}, "notes": ["By symmetry, the optical modes are 14A2, seen in Raman spectra alone; and 32A1 + 18B1 + 32B2, seen in both Raman and infrared spectra.", "Only a few kinds of bond are examined in naming a mode's motion, so it may also stretch others.", "The lines are at their harmonic, transverse frequencies. Stability away from Γ wasn't calculated. Intensities are areas, averaged over directions and for a mole of the formula as it's written. A relative one has the largest as 100, and is null where symmetry forbids the line. Brackets give the direction of the field that is absorbed. Only the main shares of the kinetic energy are given.", "r²SCAN can greatly overstate the polar distortion of a salt of Pb or Bi, and the frequencies and the static permittivity may then be well off.", "The values leave out spin–orbit coupling.", "The remaining notes are on the crystal's structure and ground state.", "The gap in r²SCAN+rVV10 is typically 20 to 30% too narrow, by our tests."], "caution": "Some of these results are doubtful; see the notes after them.", "structure": {"cell": {"a": 3.824, "b": 32.884, "c": 4.895}, "sites": [["Pb", "1a", 0, 0, 0], ["Pb", "2g", 0, 0.1264, 0], ["Pb", "2g", 0, 0.2527, 1], ["Pb", "2g", 0, 0.3792, 0.9961], ["Pb", "2h", 0.5, 0.0632, 0.5201], ["Pb", "2h", 0.5, 0.1896, 0.5202], ["Pb", "2h", 0.5, 0.3159, 0.52], ["Pb", "2h", 0.5, 0.4425, 0.4988], ["Ti", "1b", 0, 0.5, 0.9132], ["O", "1b", 0, 0.5, 0.2666], ["O", "1c", 0.5, 0, 0.7419], ["O", "1d", 0.5, 0.5, 0.7923], ["O", "2g", 0, 0.0632, 0.7782], ["O", "2g", 0, 0.1895, 0.7782], ["O", "2g", 0, 0.3159, 0.7779], ["O", "2g", 0, 0.444, 0.7815], ["O", "2h", 0.5, 0.1264, 0.742], ["O", "2h", 0.5, 0.2528, 0.742], ["O", "2h", 0.5, 0.379, 0.74]], "relaxed_in": "r²SCAN+rVV10", "starting_structure": "a calculated one from the Materials Project"}, "values": {"infrared_active_lines": 82, "strongest_line_cm-1": 272, "its_intensity_km_per_mol": 10683, "total_intensity_km_per_mol": 30598, "highest_polar_longitudinal_frequency_cm-1": 791, "lines": [{"frequency_cm-1": 17, "symmetry": "A1 (∥ c)", "relative_intensity": 0, "raman_active": true, "kinetic_energy": "Pb 89%"}, {"frequency_cm-1": 17, "symmetry": "B2 (∥ b)", "relative_intensity": 0, "raman_active": true, "kinetic_energy": "Pb 93%"}, {"frequency_cm-1": 25, "symmetry": "A2", "relative_intensity": null, "raman_active": true, "kinetic_energy": "Pb 94%"}, {"frequency_cm-1": 26, "symmetry": "B1 (∥ a)", "relative_intensity": 0, "raman_active": true, "kinetic_energy": "Pb 90%"}, {"frequency_cm-1": 30, "symmetry": "B2 (∥ b)", "relative_intensity": 0, "raman_active": true, "kinetic_energy": "Pb 90%"}, {"frequency_cm-1": 30, "symmetry": "A1 (∥ c)", "relative_intensity": 0, "raman_active": true, "kinetic_energy": "Pb 93%"}, {"frequency_cm-1": 34, "symmetry": "A1 (∥ c)", "relative_intensity": 0, "raman_active": true, "kinetic_energy": "Pb 89%"}, {"frequency_cm-1": 34, "symmetry": "B2 (∥ b)", "relative_intensity": 0, "raman_active": true, "kinetic_energy": "Pb 93%"}, {"frequency_cm-1": 46, "symmetry": "A2", "relative_intensity": null, "raman_active": true, "kinetic_energy": "Pb 96%"}, {"frequency_cm-1": 46, "symmetry": "B1 (∥ a)", "relative_intensity": 0, "raman_active": true, "kinetic_energy": "Pb 93%"}, {"frequency_cm-1": 50, "symmetry": "B2 (∥ b)", "relative_intensity": 0, "raman_active": true, "kinetic_energy": "Pb 94%"}, {"frequency_cm-1": 51, "symmetry": "A1 (∥ c)", "relative_intensity": 0, "raman_active": true, "kinetic_energy": "Pb 91%"}, {"frequency_cm-1": 54, "symmetry": "B2 (∥ b)", "relative_intensity": 0, "raman_active": true, "kinetic_energy": "Pb 91%"}, {"frequency_cm-1": 55, "symmetry": "A1 (∥ c)", "relative_intensity": 0, "raman_active": true, "kinetic_energy": "Pb 94%"}, {"frequency_cm-1": 60, "symmetry": "A2", "relative_intensity": null, "raman_active": true, "kinetic_energy": "Pb 98%"}, {"frequency_cm-1": 61, "symmetry": "B1 (∥ a)", "relative_intensity": 0, "raman_active": true, "kinetic_energy": "Pb 96%"}, {"frequency_cm-1": 63, "symmetry": "B2 (∥ b)", "relative_intensity": 0, "raman_active": true, "kinetic_energy": "Pb 94%"}, {"frequency_cm-1": 63, "symmetry": "A1 (∥ c)", "relative_intensity": 0, "raman_active": true, "kinetic_energy": "Pb 93%"}, {"frequency_cm-1": 69, "symmetry": "B2 (∥ b)", "relative_intensity": 0, "raman_active": true, "kinetic_energy": "Pb 88%"}, {"frequency_cm-1": 69, "symmetry": "A2", "relative_intensity": null, "raman_active": true, "kinetic_energy": "Pb 99%"}, {"frequency_cm-1": 71, "symmetry": "B1 (∥ a)", "relative_intensity": 0, "raman_active": true, "kinetic_energy": "Pb 98%"}, {"frequency_cm-1": 76, "symmetry": "A2", "relative_intensity": null, "raman_active": true, "kinetic_energy": "Pb 99%"}, {"frequency_cm-1": 77, "symmetry": "A1 (∥ c)", "relative_intensity": 0, "raman_active": true, "kinetic_energy": "Pb 86%"}, {"frequency_cm-1": 79, "symmetry": "B1 (∥ a)", "relative_intensity": 0, "raman_active": true, "kinetic_energy": "Pb 99%"}, {"frequency_cm-1": 82, "symmetry": "A2", "relative_intensity": null, "raman_active": true, "kinetic_energy": "Pb 99%"}, {"frequency_cm-1": 84, "symmetry": "B1 (∥ a)", "relative_intensity": 0, "raman_active": true, "kinetic_energy": "Pb 99%"}, {"frequency_cm-1": 85, "symmetry": "A2", "relative_intensity": null, "raman_active": true, "kinetic_energy": "Pb 99%"}, {"frequency_cm-1": 86, "symmetry": "B2 (∥ b)", "relative_intensity": 0, "raman_active": true, "kinetic_energy": "Pb 98%"}, {"frequency_cm-1": 86, "symmetry": "B1 (∥ a)", "relative_intensity": 0, "raman_active": true, "kinetic_energy": "Pb 99%"}, {"frequency_cm-1": 92, "symmetry": "A1 (∥ c)", "relative_intensity": 0, "raman_active": true, "kinetic_energy": "Pb 100%"}, {"frequency_cm-1": 92, "symmetry": "B2 (∥ b)", "relative_intensity": 0, "raman_active": true, "kinetic_energy": "Pb 97%"}, {"frequency_cm-1": 104, "symmetry": "A1 (∥ c)", "relative_intensity": 0, "raman_active": true, "kinetic_energy": "Pb 100%"}, {"frequency_cm-1": 107, "symmetry": "B2 (∥ b)", "relative_intensity": 0, "raman_active": true, "kinetic_energy": "Pb 98%"}, {"frequency_cm-1": 118, "symmetry": "A1 (∥ c)", "relative_intensity": 0, "raman_active": true, "kinetic_energy": "Pb 99%"}, {"frequency_cm-1": 122, "symmetry": "B1 (∥ a)", "relative_intensity": 2, "raman_active": true, "kinetic_energy": "Ti 44%, O 41%"}, {"frequency_cm-1": 122, "symmetry": "B2 (∥ b)", "relative_intensity": 0, "raman_active": true, "kinetic_energy": "Pb 98%"}, {"frequency_cm-1": 129, "symmetry": "A1 (∥ c)", "relative_intensity": 0, "raman_active": true, "kinetic_energy": "Pb 99%"}, {"frequency_cm-1": 134, "symmetry": "B2 (∥ b)", "relative_intensity": 0, "raman_active": true, "kinetic_energy": "Pb 98%"}, {"frequency_cm-1": 139, "symmetry": "A1 (∥ c)", "relative_intensity": 0, "raman_active": true, "kinetic_energy": "Pb 99%"}, {"frequency_cm-1": 142, "symmetry": "B2 (∥ b)", "relative_intensity": 0, "raman_active": true, "kinetic_energy": "Pb 98%"}, {"frequency_cm-1": 146, "symmetry": "A1 (∥ c)", "relative_intensity": 0, "raman_active": true, "kinetic_energy": "Pb 99%"}, {"frequency_cm-1": 148, "symmetry": "B2 (∥ b)", "relative_intensity": 0, "raman_active": true, "kinetic_energy": "Pb 99%"}, {"frequency_cm-1": 149, "symmetry": "A1 (∥ c)", "relative_intensity": 0, "raman_active": true, "kinetic_energy": "Pb 99%"}, {"frequency_cm-1": 178, "symmetry": "B2 (∥ b)", "relative_intensity": 20, "raman_active": true, "kinetic_energy": "O 53%, Pb 26%, Ti 21%"}, {"frequency_cm-1": 204, "symmetry": "A1 (∥ c)", "relative_intensity": 1, "raman_active": true, "kinetic_energy": "Ti 36%, O 34%, Pb 29%"}, {"frequency_cm-1": 240, "symmetry": "B2 (∥ b)", "relative_intensity": 51, "raman_active": true, "kinetic_energy": "O 96%"}, {"frequency_cm-1": 249, "symmetry": "B1 (∥ a)", "relative_intensity": 0, "raman_active": true, "kinetic_energy": "O 75%, Ti 25%"}, {"frequency_cm-1": 272, "symmetry": "B1 (∥ a)", "relative_intensity": 100, "raman_active": true, "kinetic_energy": "O 87%"}, {"frequency_cm-1": 276, "symmetry": "B2 (∥ b)", "relative_intensity": 30, "raman_active": true, "kinetic_energy": "O 65%, Ti 31%"}, {"frequency_cm-1": 281, "symmetry": "B1 (∥ a)", "relative_intensity": 0, "raman_active": true, "kinetic_energy": "O 88%"}, {"frequency_cm-1": 283, "symmetry": "A2", "relative_intensity": null, "raman_active": true, "kinetic_energy": "O 94%"}, {"frequency_cm-1": 298, "symmetry": "A1 (∥ c)", "relative_intensity": 0, "raman_active": true, "kinetic_energy": "O 98%"}, {"frequency_cm-1": 304, "symmetry": "B1 (∥ a)", "relative_intensity": 0, "raman_active": true, "kinetic_energy": "O 94%"}, {"frequency_cm-1": 308, "symmetry": "A2", "relative_intensity": null, "raman_active": true, "kinetic_energy": "O 96%"}, {"frequency_cm-1": 327, "symmetry": "B2 (∥ b)", "relative_intensity": 0, "raman_active": true, "kinetic_energy": "O 95%"}, {"frequency_cm-1": 332, "symmetry": "B1 (∥ a)", "relative_intensity": 0, "raman_active": true, "kinetic_energy": "O 97%"}, {"frequency_cm-1": 339, "symmetry": "A1 (∥ c)", "relative_intensity": 0, "raman_active": true, "kinetic_energy": "O 97%"}, {"frequency_cm-1": 339, "symmetry": "B2 (∥ b)", "relative_intensity": 0, "raman_active": true, "kinetic_energy": "O 97%"}, {"frequency_cm-1": 339, "symmetry": "A2", "relative_intensity": null, "raman_active": true, "kinetic_energy": "O 98%"}, {"frequency_cm-1": 343, "symmetry": "A1 (∥ c)", "relative_intensity": 0, "raman_active": true, "kinetic_energy": "O 97%"}, {"frequency_cm-1": 343, "symmetry": "B2 (∥ b)", "relative_intensity": 0, "raman_active": true, "kinetic_energy": "O 98%"}, {"frequency_cm-1": 348, "symmetry": "A1 (∥ c)", "relative_intensity": 0, "raman_active": true, "kinetic_energy": "O 98%"}, {"frequency_cm-1": 350, "symmetry": "B2 (∥ b)", "relative_intensity": 0, "raman_active": true, "kinetic_energy": "O 98%"}, {"frequency_cm-1": 354, "symmetry": "A1 (∥ c)", "relative_intensity": 0, "raman_active": true, "kinetic_energy": "O 99%"}, {"frequency_cm-1": 355, "symmetry": "B2 (∥ b)", "relative_intensity": 0, "raman_active": true, "kinetic_energy": "O 96%"}, {"frequency_cm-1": 358, "symmetry": "A1 (∥ c)", "relative_intensity": 0, "raman_active": true, "kinetic_energy": "O 95%"}, {"frequency_cm-1": 362, "symmetry": "B1 (∥ a)", "relative_intensity": 0, "raman_active": true, "kinetic_energy": "O 98%"}, {"frequency_cm-1": 364, "symmetry": "A2", "relative_intensity": null, "raman_active": true, "kinetic_energy": "O 99%"}, {"frequency_cm-1": 372, "symmetry": "B2 (∥ b)", "relative_intensity": 0, "raman_active": true, "kinetic_energy": "O 94%"}, {"frequency_cm-1": 376, "symmetry": "A1 (∥ c)", "relative_intensity": 2, "raman_active": true, "kinetic_energy": "O 94%"}, {"frequency_cm-1": 381, "symmetry": "A2", "relative_intensity": null, "raman_active": true, "kinetic_energy": "O 99%"}, {"frequency_cm-1": 386, "symmetry": "B1 (∥ a)", "relative_intensity": 0, "raman_active": true, "kinetic_energy": "O 99%"}, {"frequency_cm-1": 389, "symmetry": "B2 (∥ b)", "relative_intensity": 0, "raman_active": true, "kinetic_energy": "O 94%"}, {"frequency_cm-1": 394, "symmetry": "A1 (∥ c)", "relative_intensity": 25, "raman_active": true, "kinetic_energy": "O 93%"}, {"frequency_cm-1": 397, "symmetry": "A2", "relative_intensity": null, "raman_active": true, "kinetic_energy": "O 99%"}, {"frequency_cm-1": 403, "symmetry": "B1 (∥ a)", "relative_intensity": 0, "raman_active": true, "kinetic_energy": "O 99%"}, {"frequency_cm-1": 407, "symmetry": "A1 (∥ c)", "relative_intensity": 23, "raman_active": true, "kinetic_energy": "O 87%"}, {"frequency_cm-1": 408, "symmetry": "A2", "relative_intensity": null, "raman_active": true, "kinetic_energy": "O 99%"}, {"frequency_cm-1": 410, "symmetry": "B1 (∥ a)", "relative_intensity": 0, "raman_active": true, "kinetic_energy": "O 99%"}, {"frequency_cm-1": 413, "symmetry": "A1 (∥ c)", "relative_intensity": 0, "raman_active": true, "kinetic_energy": "O 95%"}, {"frequency_cm-1": 413, "symmetry": "B2 (∥ b)", "relative_intensity": 0, "raman_active": true, "kinetic_energy": "O 98%"}, {"frequency_cm-1": 420, "symmetry": "B2 (∥ b)", "relative_intensity": 0, "raman_active": true, "kinetic_energy": "O 99%"}, {"frequency_cm-1": 420, "symmetry": "A1 (∥ c)", "relative_intensity": 0, "raman_active": true, "kinetic_energy": "O 98%"}, {"frequency_cm-1": 420, "symmetry": "B2 (∥ b)", "relative_intensity": 0, "raman_active": true, "kinetic_energy": "O 98%"}, {"frequency_cm-1": 421, "symmetry": "A1 (∥ c)", "relative_intensity": 0, "raman_active": true, "kinetic_energy": "O 98%"}, {"frequency_cm-1": 423, "symmetry": "B2 (∥ b)", "relative_intensity": 0, "raman_active": true, "kinetic_energy": "O 97%"}, {"frequency_cm-1": 426, "symmetry": "A1 (∥ c)", "relative_intensity": 0, "raman_active": true, "kinetic_energy": "O 96%"}, {"frequency_cm-1": 429, "symmetry": "B2 (∥ b)", "relative_intensity": 0, "raman_active": true, "kinetic_energy": "O 95%"}, {"frequency_cm-1": 433, "symmetry": "A1 (∥ c)", "relative_intensity": 0, "raman_active": true, "kinetic_energy": "O 95%"}, {"frequency_cm-1": 436, "symmetry": "B2 (∥ b)", "relative_intensity": 0, "raman_active": true, "kinetic_energy": "O 94%"}, {"frequency_cm-1": 437, "symmetry": "A1 (∥ c)", "relative_intensity": 0, "raman_active": true, "kinetic_energy": "O 93%"}, {"frequency_cm-1": 455, "symmetry": "B2 (∥ b)", "relative_intensity": 0, "raman_active": true, "kinetic_energy": "O 95%"}, {"frequency_cm-1": 542, "symmetry": "B1 (∥ a)", "relative_intensity": 4, "raman_active": true, "kinetic_energy": "O 95%", "motion": "stretches Ti–O"}, {"frequency_cm-1": 573, "symmetry": "A1 (∥ c)", "relative_intensity": 2, "raman_active": true, "kinetic_energy": "O 89%", "motion": "stretches Ti–O"}, {"frequency_cm-1": 604, "symmetry": "B2 (∥ b)", "relative_intensity": 11, "raman_active": true, "kinetic_energy": "O 69%, Ti 30%", "motion": "stretches Ti–O"}, {"frequency_cm-1": 778, "symmetry": "A1 (∥ c)", "relative_intensity": 11, "raman_active": true, "kinetic_energy": "O 76%, Ti 24%", "motion": "stretches Ti–O"}]}, "ground_state": {"method": "r²SCAN+rVV10", "program": "dft", "energy_above_hull_meV_per_atom": 5, "magnetic_order": "none"}, "notes_on_the_results": {"notes": ["The Born charges, as means over directions and each element's atoms, are 2.97 for Pb, 4.86 for Ti and −2.91 for O. A line's dipole needn't follow from the mean Born charges, since their principal values run from 2.34 to 3.77 for Pb and from −4.07 to −1.71 for O.", "The lowest vibration at Γ, at 17 cm⁻¹, is too near zero to tell whether the crystal would distort."]}, "run_times": {"this_property": ["r²SCAN+rVV10 finite-difference Γ-point phonons with their ground state (33 atoms, 36 k-points): 18 min on 16 vCPUs (AMD EPYC).", "r²SCAN DFPT permittivity and Born charges with their ground state (33 atoms, 36 k-points, further k-points of its own for the field's response): 2.2 min on 16 vCPUs (AMD EPYC).", "Together these used 5.4 vCPU-hours."]}}